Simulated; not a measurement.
{"formula": "C18H22CuN4O8", "space_group": "P-1", "property": "refractive index and optical absorption", "method": {"name": "r²SCAN+rVV10 by independent particles, moved to HSE06's gap, without excitons, local fields, phonons or spin–orbit coupling", "program": "dft", "known_error": "We have no test on magnets, and in our tests on 54 other crystals with direct gaps over 1.2 eV, it missed the refractive index measured below the gap by 3% on average."}, "notes": ["In a magnet one shift for all transitions is crude, and those within an ion's own shell, which colour many such crystals, are missing. Local fields, which are strong in a molecule or a molecular ion, would lower the index most along its bonds, and can halve the birefringence, though they hardly changed a carbonate's.", "The onsets share the error of HSE06's gap. In our tests on nine magnetic oxides of copper, HSE06's gap was always wider than the measured one, by 1.4 eV on average.", "The remaining notes are on the crystal's structure and ground state.", "r²SCAN binds monovalent Cu in oxides too weakly against divalent Cu and the metal, by about 0.1 eV for each Cu atom in our test against measurement. So it makes Cu₂O unstable against CuO and Cu, though the real one is stable.", "Without a U, the gap in r²SCAN+rVV10 of a compound with moments on an open d shell can be several times too narrow.", "r²SCAN+rVV10 can choose the wrong magnetic order, or give one to a crystal that really has none."], "caution": "Some of these results are doubtful; see the notes after them.", "values": {"refractive_index_at_long_wavelengths": 1.73, "electronic_permittivity": 2.99, "refractive_index_at_589_nm": 1.76, "refractive_index_at_589_nm_by_polarisation": {"at 61° from a": 1.51, "at 27° from c": 1.86, "at 29° from a": 1.89}, "birefringence_at_long_wavelengths": 0.344, "birefringence_at_589_nm": 0.378, "abbe_number": 28, "onset_of_direct_absorption_at_1_per_μm_eV": 4.27, "onset_above_band_gap_eV": 0.58, "onset_of_direct_absorption_at_10_per_μm_eV": 4.51, "direct_absorption_at_589_nm_per_μm": 0, "efficiency_of_an_ideal_solar_cell_0.5_μm_thick_by_direct_absorption_percent": 0.1}, "structure": {"cell": {"a": 5.208, "b": 7.969, "c": 12.094, "alpha": 104.89, "beta": 93.92, "gamma": 108.74}, "sites": [["N", "2i", 0.0527, 0.8406, 0.0901], ["N", "2i", 0.4822, 0.7216, 0.5685], ["H", "2i", 0.1166, 0.1414, 0.3411], ["H", "2i", 0.1989, 0.1147, 0.7898], ["H", "2i", 0.2052, 0.5039, 0.2384], ["H", "2i", 0.2182, 0.3859, 0.3842], ["H", "2i", 0.2253, 0.8724, 0.5493], ["H", "2i", 0.3145, 0.6032, 0.5637], ["H", "2i", 0.352, 0.895, 0.6957], ["H", "2i", 0.3497, 0.2691, 0.2659], ["H", "2i", 0.4146, 0.5561, 0.0655], ["H", "2i", 0.4268, -0.0098, 0.3886], ["H", "2i", 0.4561, 0.2838, 0.5132], ["Cu", "1a", 0, 0, 0], ["C", "2i", 0.0104, 0.3082, 0.7613], ["C", "2i", 0.0618, 0.1883, 0.8181], ["C", "2i", 0.1413, 0.3352, 0.6566], ["C", "2i", 0.1644, 0.5992, 0.1966], ["C", "2i", 0.2219, 0.7514, 0.0493], ["C", "2i", 0.2818, 0.6291, 0.1006], ["C", "2i", 0.2853, 0.2695, 0.3499], ["C", "2i", 0.3303, 0.7921, 0.9432], ["C", "2i", 0.402, 0.8861, 0.6087], ["O", "2i", 0.0736, 0.4376, 0.6059], ["O", "2i", 0.2286, 0.8947, 0.9014], ["O", "2i", 0.3045, 0.2506, 0.6278], ["O", "2i", 0.5039, 0.729, 0.9038]], "relaxed_in": "r²SCAN+rVV10", "starting_structure": "a measured one from the Crystallography Open Database"}, "ground_state": {"method": "r²SCAN+rVV10", "program": "dft", "energy_above_hull_meV_per_atom": 170, "magnetic_order": "ferromagnetic", "kind_of_order_is_decided_in_this_method": false}, "notes_on_the_results": {"notes": ["Every transition is moved up by 1.58 eV, which makes the least direct gap 3.75 eV, as in HSE06. The band gap in HSE06 is 3.70 eV, and without phonons nothing is absorbed between the two.", "The transition across r²SCAN+rVV10's least direct gap, at Γ, is forbidden or nearly so: its Kane energy 2|p|²/m is under 0.01 eV. The first transition at that point whose mean Kane energy is 1 eV or more lies 2.05 eV higher.", "Direct absorption that is under 1 per μm, but can still matter in a thick piece, begins at the least direct gap of 3.75 eV.", "Some polarisation reaches 1 per μm at 3.77 eV, but from 3.82 to 4.15 eV none does, and only at 4.49 eV do they all. The first polarisation lies along a and the last at 56° from c, 75° apart. In between, the strongest absorption falls back to 0.05 per μm, at 4.01 eV.", "Up to 11 eV, the mean ε₂, smoothed by 0.1 eV, has peaks of 0.97 at 4.6 eV, 3.3 at 5.8 eV, 1.2 at 8.0 eV and 1.4 at 9.8 eV.", "A weaker band lies below the main absorption, and the onset at 1 per μm may be either's.", "The remaining notes are on the crystal's structure and ground state.", "Its volume ends 7% smaller than in the measured structure from which it began. The calculation leaves out thermal and zero-point expansion.", "The magnetic order is undecided, since the lowest states are too close to rank with confidence.", "The gap depends on the order: in r²SCAN+rVV10 and on the same k-points, another state, with opposed spins and no net moment, has a gap that is 0.08 eV wider."]}, "run_times": {"this_property": ["HSE06 single point with band energies (53 atoms, 24 k-points, bands at 4 k-points, spin-polarised): 46 s on 32 vCPUs (AMD EPYC).", "r²SCAN+rVV10 single point with independent-particle optics (53 atoms, 120 k-points, 209 bands, k·p interpolation between the k-points, spin-polarised): 2.0 min on 16 vCPUs (AMD EPYC).", "r²SCAN+rVV10 single point with independent-particle optics (53 atoms, 120 k-points, 1 k-point for the optics, 67 empty bands, spin-polarised): 2.1 min on 16 vCPUs (AMD EPYC).", "Together these used 90 vCPU-minutes."]}}